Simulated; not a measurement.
{"formula": "CrRhO4", "space_group": "Cmmm", "property": "relaxed structure and formation energy", "method": {"name": "r²SCAN+U (U = 1 eV on Cr)", "program": "dft", "known_error": "On oxides and halides with a U in our tests, it missed measured formation enthalpies by 0.03 eV per atom and volumes by 1% on average. Its competing phases and elements may have used any of our builds. Put on one zero, their energies agreed within 0.13 meV per atom in nine of ten, but about one magnetic run in fifty ended in another state."}, "notes": ["A learned potential took the relaxation's first steps, and DFT finished it. No distortion of lower symmetry was looked for, except any that an order of spins or orbitals brings, so the crystal may be unstable against one.", "The hull is built from a list of measured and predicted phases of these elements, in the same method. Most of those were relaxed by a learned potential and then loosely by DFT, which in a few left the potential's cell as it was.", "The energies of the metals with a U, and of O₂, F₂ and Cl₂, each have a shift that is fitted to measured formation enthalpies.", "The states at the Fermi level are averaged over about 0.1 eV.", "A label such as O1 counts that element's sites, in the structure's order.", "The formation energy is relative to Cr's fitted energy, fcc Rh and O₂'s fitted energy.", "The calculation leaves out spin–orbit coupling, which is strong on Rh, and can change or remove the moments, and with them the order and any gap.", "r²SCAN+U can choose the wrong magnetic order, or give one to a crystal that really has none."], "caution": "Some of these results are doubtful; see the notes after them.", "structure": {"cell": {"a": 6.296, "b": 6.311, "c": 3.011}, "sites": [["Cr", "2a", 0, 0, 0], ["Rh", "2c", 0.5, 0, 0.5], ["O", "4h", 0.1911, 0, 0.5], ["O", "4i", 0, 0.3003, 0]], "relaxed_in": "r²SCAN+U (U = 1 eV on Cr)", "before_relaxation": {"source": "a calculated one, made by putting other elements into a structure from the Materials Project or the Crystallography Open Database and relaxing it with the learned potential PET-OMat", "space_group": "Cmmm", "cell": {"a": 6.365, "b": 6.464, "c": 3.064}, "sites": [["Cr", "2a", 0, 0, 0], ["Rh", "2c", 0.5, 0, 0.5], ["O", "4h", 0.1949, 0, 0.5], ["O", "4i", 0, 0.3069, 0]]}}, "values": {"formation_energy_eV_per_atom": -1.563, "energy_above_hull_meV_per_atom": 4, "band_gap_eV": 0.0, "states_at_fermi_level_per_eV_per_atom": 0.19, "unenhanced_sommerfeld_coefficient_mJ_per_K2_per_mol_of_atoms": 0.45, "density_g_per_cm3": 6.08, "volume_Å3_per_atom": 9.97, "magnetic_order": "ferrimagnetic", "kind_of_order_is_decided_in_this_method": true, "net_moment_μB_per_formula_unit": 1.1, "dimensions_of_bonding": 3, "is_polar": false, "nearest_neighbours_Å": {"Cr–O": 1.9, "Rh–O": 1.94}, "neighbours": {"Cr": "6 O (2 at 1.90 and 4 at 1.93 Å) [CrO₆ octahedron, angles 77 to 103°]", "Rh": "6 O (2 at 1.94 and 4 at 1.96 Å) [RhO₆ octahedron, angles 80 to 100°]", "O1": "2 Cr at 1.93 Å and 1 Rh at 1.94 Å", "O2": "1 Cr at 1.90 Å and 2 Rh at 1.96 Å"}, "shortest_distances_of_other_pairs_Å": {"Cr–Cr": 3.01, "Rh–Rh": 3.01, "Cr–Rh": 3.49}, "lowest_mixture_of_other_formulas": [{"formula": "CrRh2O6", "space_group": "P4_2/mnm", "share_of_atoms": 0.75, "formation_energy_eV_per_atom": -1.397, "structure_is_by_analogy": true}, {"formula": "CrO2", "space_group": "P4_2/mnm", "share_of_atoms": 0.25, "formation_energy_eV_per_atom": -2.077, "structure_is_from": "the Materials Project"}], "energy_above_that_mixture_meV_per_atom": 4}, "notes_on_the_results": {"notes": ["Through its 6 O, Cr shares edges with 2 Cr, and corners with 8 Rh. Through its 6 O, Rh shares edges with 2 Rh, and corners with 8 Cr.", "Another structure of this formula, one from OQMD in space group P2_1/c, lies 5 meV per atom below the crystal, which counts as a tie, and has nearly the same volume.", "The relaxed crystal is itself among the listed phases, one built by analogy with a form of CrIrO₄.", "Occupations of the d shells' natural orbitals, out of 1 for each spin, with U = 1 eV on Cr: Cr, majority 0.97, 0.87, 0.69, 0.39, 0.36 and minority 0.29 × 2, 0.16, 0.13, 0.08.", "The electrons with a U may settle in several states, and this is the lowest that a search found in this cell.", "Its electrons could fill whole bands, but these overlap the next by at least 1.03 eV.", "The crystal comes out as a metal with its U, which suits insulators: a U favours moments, and an order of charges or orbitals that would open a gap can be missed."]}, "run_times": {"relaxation_and_ground_state": ["r²SCAN+U single point, 4 runs (6 atoms, spin-polarised): from 14 s (350 k-points, light settings) to 22 s (384 k-points, light settings) on 4 vCPUs (AMD EPYC), summing to 72 s.", "r²SCAN+U single point (24 atoms, 128 k-points, spin-polarised, light settings): 34 s on 16 vCPUs (AMD EPYC).", "r²SCAN+U search for the lowest filling of the orbitals, 2 runs (6 atoms, 54 k-points, spin-polarised, light settings): 17 to 21 s each on 4 vCPUs (AMD EPYC).", "r²SCAN+U single point, 25 runs: from 7 s (6 atoms, 144 k-points, spin-polarised) to 25 s (6 atoms, 1,440 k-points, spin-polarised) on 4 vCPUs (AMD EPYC), summing to 4.6 min.", "r²SCAN+U single point, 5 runs (spin-polarised): from 10 s (12 atoms, 216 k-points, light settings) to 38 s (24 atoms, 384 k-points) on 16 vCPUs (AMD EPYC), summing to 87 s.", "r²SCAN+U relaxation, 3 runs (spin-polarised): from 15 s (6 atoms, 600 k-points, 7 steps) to 32 s (24 atoms, 180 k-points, 6 steps) on 16 vCPUs (AMD EPYC), summing to 73 s.", "r²SCAN+U single point with band energies (6 atoms, 1,440 k-points, bands at 562 k-points, spin-polarised): 14 s on 16 vCPUs (AMD EPYC).", "r²SCAN+U single point with band energies, 2 runs (6 atoms, 1,440 k-points, spin-polarised): 18 s (bands at 8 k-points) and 21 s (bands at 20 k-points) on 4 vCPUs (AMD EPYC).", "Together these used 84 vCPU-minutes."]}}